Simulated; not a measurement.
{"formula": "Ca3Gd4O9", "space_group": "R3", "property": "lattice thermal conductivity", "of": {"temperature_K": 300}, "method": {"name": "the phonons' Boltzmann equation with three-phonon, four-phonon and isotope scattering but none by spins, and wave-like tunnelling between branches, on forces from r²SCAN", "program": "The DFT code, phono3py 4.13 and FourPhonon 1.3, with our own scripts for the force constants", "known_error": "In our tests near 300 K, some in PBEsol, crystals that were too anharmonic for this method or had imaginary modes came out at 0.3 to 4 times the measured value."}, "notes": ["The crystal is taken as perfectly ordered, and any mixing of its elements on one kind of site, as in a solid solution, would usually lower the conductivity, and greatly if their masses differ widely.", "The forces are those of the antiferromagnetic state that was calculated, at 0 K. Heat that the spins carry is left out, and so is their scattering of phonons. That scattering would lower the lattice's part, above all where the spins are disordered. In our test at 300 K, MnF₂, MnO and MnTe, and NiO and Fe₂O₃ with a U, came out at 0.7 to 1.4 times their measured conductivities, but Cr₂O₃ at 3.4 times.", "An element's sites are numbered in the order in which the structure lists them.", "Wavevectors q are in the reciprocal axes of the conventional cell.", "The remaining notes are on the crystal's structure and ground state.", "The gap in r²SCAN is typically 20 to 30% too narrow, by our tests.", "r²SCAN can choose the wrong magnetic order, or give one to a crystal that really has none."], "caution": "Some of these results are doubtful; see the notes after them.", "structure": {"cell": {"a": 5.839, "c": 25.449}, "sites": [["Ca", "3a", 0, 0, 0], ["Ca", "3a", 0, 0, 0.1812], ["Ca", "3a", 0, 0, 0.5652], ["Gd", "3a", 0, 0, 0.3083], ["Gd", "3a", 0, 0, 0.4352], ["Gd", "3a", 0, 0, 0.7425], ["Gd", "3a", 0, 0, 0.8732], ["O", "9b", 0.023, 0.6506, 0.0372], ["O", "9b", 0.0411, 0.3372, 0.9236], ["O", "9b", 0.0436, 0.7079, 0.485]], "relaxed_in": "r²SCAN", "starting_structure": "a guess, made by putting other elements into a known structure and scaling its cell"}, "values": {"conductivity_W_per_m_K": null}, "ground_state": {"method": "r²SCAN", "program": "dft", "energy_above_hull_meV_per_atom": 143, "magnetic_order": "antiferromagnetic", "kind_of_order_is_decided_in_this_method": false}, "notes_on_the_results": {"notes": ["The conductivity isn't settled, since at 300 K the calculated widths of its phonons are on average 11.9% of their frequencies, and we trust this perturbation theory only up to 8%. Without four-phonon scattering, whose calculated rates are unsure once they are so high, the mean width would be 7.1%. The fitted force constants give no imaginary phonon.", "The solution itself came to 1.02 W/(m K), as a mean over directions. That and the figures below may be far off, and count as no values. In our tests, crystals that were too anharmonic mostly came out at 0.4 to 0.9 times their measured conductivities, but CuI at 4 times. The force constants were fitted to the forces in 48 randomly displaced supercells, with Born charges found by perturbation theory with PBEsol, on the crystal as relaxed in that.", "By direction, the solution came to 1.05 W/(m K) in the plane of a and b, and 0.98 along c.", "The heat capacity is 2.24 MJ/(m³ K). In displacements as large as classical thermal motion's, the cubic forces are 16% of the harmonic ones. The strongest bonds set that figure, which says little of a loosely held atom. Over all the modes, most of which carry little heat, the phonons' widths are on average 11.9% of their frequencies, and would be 7.1% without four-phonon scattering. Four-phonon collisions make 30% of the scattering of those that carry the heat.", "Half of the heat is carried by phonons below 61 cm⁻¹, and nine tenths below 372, in a spectrum that reaches 642. Half is carried by free paths of over 1.4 nm, in modes that hold 1.5% of the heat capacity. Half is carried by phonons that are faster than 2.2 km/s, and half by those that live longer than 0.64 ps. These medians follow whichever modes still carry the heat, so more scattering can raise them.", "By frequency, in steps of 50 cm⁻¹ from zero, the shares of the heat are 36, 24, 5, 5, 10, 7, 3, 3, 3 and 2%, with 4% above 500. By branch, counted from the lowest at each wavevector, the first 6 carry 15, 23, 13, 3, 2 and 1%, and the other 42 together 41%.", "These are the 8 modes with the largest shares of the heat on this mesh of 441 wavevectors, each with its number of equivalent wavevectors, its frequency, speed and lifetime, and their joint share: branch 2 at q = (0, 1/7, 1/3), ×6, 31 cm⁻¹, 3.4 km/s, 5.2 ps, 6.5%; branch 3 at q = (0, 0, 1/3), ×2, 27 cm⁻¹, 6.2 km/s, 7.6 ps, 4.7%; branch 1 at q = (0, 1/7, 1/3), ×6, 29 cm⁻¹, 2.7 km/s, 4.5 ps, 3.6%; branch 2 at q = (1/7, 0, 0), ×6, 26 cm⁻¹, 2.7 km/s, 3.5 ps, 3.2%; branch 3 at q = (1/7, 0, 0), ×6, 50 cm⁻¹, 4.7 km/s, 1.1 ps, 3.1%; branch 2 at q = (1/7, 0, 1/3), ×6, 30 cm⁻¹, 3.3 km/s, 2.1 ps, 2.4%; branch 3 at q = (0, 1/7, 1/3), ×6, 52 cm⁻¹, 4.4 km/s, 1.0 ps, 2.1%; branch 1 at q = (1/7, 0, 0), ×6, 22 cm⁻¹, 2.4 km/s, 2.8 ps, 2.0%. The modes nearest Γ also stand for the longer waves that the mesh misses, so their shares, and those of the lowest frequencies, depend on the mesh. The four-phonon rates are sampled at random, so the lifetime and share of a mode that is scattered mostly that way can be far off.", "It would be 26% higher without four-phonon scattering, the same with one isotope of each element, and the same by relaxation times, which treat every collision as resisting the flow. Tunnelling between modes gives 63% of it, or 0.64 W/(m K), which is left out of the shares of the heat above. Our own correction for the longest sound waves, which phono3py's mesh samples poorly, gives 4% of the conductivity. In grains of 100 nm, whose walls scatter every phonon, it is 1.00 W/(m K), or 98% as much. Of the heat in those grains, tunnelling aside, half is carried below 66 cm⁻¹ and nine tenths below 376, and the lowest three branches carry 49%. With the bulk crystal's tunnelling, the conductivity within such a grain is 1.03 W/(m K) along a, 1.03 along b and 0.95 along c. Tunnelling isn't calculated again for the mean values without four-phonon scattering, with one isotope of each element and in grains, but is held at 0.64 W/(m K).", "By the fitted force constants, the lowest optical mode at Γ is 64 cm⁻¹, with 45% of its kinetic energy on O (21% on O2 and 20% on O3), 40% on Gd (22% on Gd3 and 16% on Gd4) and 15% on Ca; and the lowest mode of the waves that double the cell, at q = (0, 0, 3/2), is 32 cm⁻¹, moving the atoms mostly perpendicular to c, with 55% of its kinetic energy on Gd (34% on Gd4 and 13% on Gd1), 31% on O (17% on O3 and 13% on O2) and 13% on Ca. Under 40 cm⁻¹ the fit can be off by tens of cm⁻¹, and can hide a weak instability.", "At 300 K its phonons are strongly damped. Heat then also shifts their frequencies, which is left out, and can change the value by a third or more.", "A separate calculation of its harmonic spectrum, by frozen waves, found no imaginary mode at its own wavevectors.", "The remaining notes are on the crystal's structure and ground state.", "The crystal's relaxation moved far from the starting structure.", "The magnetic order is undecided, since the lowest states are too close to rank with confidence.", "The gap depends on the order: in r²SCAN and on the same k-points, another state, with a net moment of 14.0 μB per formula unit, has a gap that is 0.17 eV narrower."]}, "run_times": {"this_property": ["Drawing of randomly displaced supercells: 3 s on 4 vCPUs (AMD EPYC).", "r²SCAN single point, 52 runs (spin-polarised): from 33 s (96 atoms, 3 k-points) to 2.8 min (160 atoms, 3 k-points) on 16 vCPUs (AMD EPYC), summing to 76 min.", "PBEsol single point (32 atoms, 25 k-points, spin-polarised): 25 s on 4 vCPUs (AMD EPYC).", "PBEsol single point (32 atoms, 98 k-points, spin-polarised): 25 s on 16 vCPUs (AMD EPYC).", "PBEsol relaxation (32 atoms, 25 k-points, spin-polarised, 7 steps): 20 s on 16 vCPUs (AMD EPYC).", "PBEsol single point with band energies, 2 runs (32 atoms, 98 k-points, spin-polarised): 54 s (bands at 25 k-points) and 56 s (bands at 27 k-points) on 16 vCPUs (AMD EPYC).", "PBEsol DFPT permittivity and Born charges with their ground state (32 atoms, 49 k-points, 64-point k-mesh for the field's response in a reduced basis, spin-polarised): 13 min on 16 vCPUs (AMD EPYC).", "phono3py and FourPhonon, phonon Boltzmann transport with three-phonon scattering and randomly sampled four-phonon processes, after a fit of force constants to given forces (16 atoms, 441 three-phonon q-points): 5.7 min on 16 vCPUs (AMD EPYC).", "Together these used 26 vCPU-hours."]}}